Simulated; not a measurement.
{"property": "hyperfine couplings of a paramagnetic defect, as ESR and ENDOR would see them", "host": "wurtzite GaN", "formula": "GaN", "defect": "an interstitial Au", "symbol": "Au_i", "charge": 2, "spin_S": "1/2", "method": "Every coupling is calculated by DFT, and not measured, in the plane-wave PAW program VASP 6.6.1 (a patched build), with the tensors as in Szász, Hornos, Marsman and Gali (Phys. Rev. B 88, 075202). Each is under its method's name: the screened hybrid HSE06; DD-PBE0, an unscreened hybrid with a share of 1/ε∞ = 0.184 of exact exchange (with ε∞ from r²SCAN in our DFT code); the meta-GGA r²SCAN; or the GGA PBEsol. With less exact exchange a trapped carrier tends to spread further. The cell has 156 sites, on r²SCAN's lattice from our DFT code, with the Γ point alone, a cutoff of 405 eV and the PAW files Au, Ga_d_GW and N. The starting structure and the spin came from an earlier search over sites, shapes and spins, in r²SCAN and HSE06 in our DFT code. HSE06 relaxed it at that spin, aiming at forces under 0.05 eV/Å. Each method was then made self-consistent at that one structure and spin, from HSE06's orbitals. To show the one k-point's error, which is probably smaller in the hybrids, PBEsol was also run on a 2×2×2 Monkhorst–Pack mesh. The contact term includes VASP's perturbative term for the core's polarisation at Au and N, which VASP finds with a GGA's potential in every method. It leaves out the frozen core's polarisation at Ga. No quadrupole coupling is given for Au, as the field gradient there depends too much on the PAW file or on spin–orbit coupling. The calculation is scalar-relativistic, with no spin–orbit coupling, and so has no g shift and no orbital term. It has no vibrations either. Nuclear spins, moments and abundances are from EasySpin's table, after Stone (IAEA INDC(NDS)-0658 and 0650).", "lab_check": "For transition-metal guests' own nuclei, the method missed its check against 28 measured couplings: HSE06's median error in a coupling's size was 39%, with 8 within 30%. DD-PBE0's was 39%, r²SCAN's 51% and PBEsol's 48%. Even the 16 d³ and d⁵ ions of V to Fe, which have little orbital moment, were all too small in size in HSE06, by 30 to 57%. The 5 d⁷ and d⁸ ions of Co, Ni and Cu, whose orbital term is left out, were all too large, by 15 to 216%. For nuclei other than transition-metal guests' own, the method passed its check against 73 measured couplings of 45 centres: HSE06's median error in a coupling's size was 7%, with 65 within 30%. DD-PBE0's was 7%, r²SCAN's 10% and PBEsol's 19%. HSE06's median error in 16 measured quadrupole couplings' sizes was 8%, and 58 of 71 centres had the point group of their source's model. Signs weren't checked, and many of the measured values were read from abstracts or from others' tables. Another 8 measured centres have no finished calculation.", "known_error": "In tests in HSE06 on a few centres, the largest coupling of the atom with the most spin changed by up to 7% in a cell twice as large (5 centres, in SiC, AlN, Si₃N₄ and HfO₂), by up to 3% with a higher cutoff and finer grids (9 centres), and by under 1% when relaxed further (10). In the first two of those tests, weaker couplings changed by up to 11% and 6%. All of those were at the Γ point. For five more centres in smaller cells of InGaZnO₄, In₂O₃ and ZnO, three of them at a mean-value point, the higher cutoff and finer grids changed none by over 4%. In narrower gaps the spin reaches further, and the errors are larger: for Se⁺ in Si, in PBEsol, 512 sites on a mesh changed the nearest Si's coupling by about 20%, and a weaker one by over a factor of two. Each PAW file was tested on a few small radicals or free ions, against all-electron X2C in PySCF in the same functional, with the coupling's operator by our own code. Each isotope below has VASP's error in a for the worst test with s-like spin, and for the worst with pure p or d spin, whose a comes from polarisation alone, where there was such a test. Those errors are percentages of the all-electron HSE06 value, and a positive one lies on the side away from zero. With p or d spin, much of r²SCAN's and PBEsol's difference from HSE06 in a is this error in the core's treatment, so b and the atoms' spins compare the functionals more fairly. The field gradients weren't tested in that way. Quadrupole couplings of B, Zn, Ga, Ge and In may be somewhat off. Searching 47 defects again, with three times the random moves, found a state that was over 0.1 eV lower at 5 of their 154 stable charges (3%), all in oxides.", "definitions": "Couplings are for H = S·A·I, with the state's whole spin S, and include the sign of the isotope's magnetic moment. The isotropic part a is the contact term. The axial part b is half of the dipolar principal value of largest size, so an axial tensor has a + 2b along its axis and a − b across it. At g = 2, 28.0 MHz splits a line by 1 mT. Vzz is the electric field gradient's principal value of largest size, and η is |Vxx − Vyy|/|Vzz|. In the methods other than HSE06, b and Vzz are from the principal values whose axes lie nearest to HSE06's. An atom's spin is the net spin, in electrons, of all the space that is nearer to it than to any other atom, so a vacancy's is shared among its neighbours. The parts by angular momentum are those within its PAW sphere, which misses much of a diffuse orbital and can take in some of a neighbour's. Places are in Å from the defect's middle. They and the axes are in the Cartesian frame of the primitive cell below. A small v is a vacancy.", "notes": ["Spin lies in the d shell of Au. Except in high-spin d⁵ and octahedral d³, the missing orbital term can change its couplings by up to a factor of three, or even their sign."], "structure_in_HSE06": {"in_words": "One Au lies between the sites, with 2 N at 1.90 to 2.08 Å and 2 Ga at 2.33 to 2.42 Å. One Ga lies between the sites, with 4 N at 1.88 to 2.22 Å, 1 Au at 2.33 Å and 3 Ga at 2.57 to 2.73 Å. A 4-fold site of Ga is empty, 1.28 Å from the Au and 1.11 Å from the Ga. Those two atoms are 2.33 Å apart. Of the host's other atoms, these have drawn apart: Ga–N from 1.95 to 2.84 Å. A host's atom between the sites, with an empty site beside it, has sometimes just swung aside, with its bonds whole.", "atoms_as_element_x_y_z_spin": ["Au -0.53 -0.30 1.03 0.10", "Ga 0.37 0.21 -1.06 0.00", "N 1.88 -0.87 -0.78 0.00", "N 0.19 2.07 -0.78 0.00", "N 0.54 0.31 2.48 0.74", "N 0.19 0.11 -3.09 0.00", "N -1.52 -0.88 -0.70 0.03", "Ga -1.89 -1.09 2.86 -0.01", "Ga 0.16 2.14 -2.74 0.00", "Ga 1.93 -0.94 -2.75 0.00"]}, "spin_on_all_atoms_by_element": {"HSE06": {"Au": 0.1, "Ga": -0.01, "N": 0.91}, "DD-PBE0": {"Au": 0.11, "Ga": -0.01, "N": 0.9}, "r²SCAN": {"Au": 0.11, "Ga": -0.01, "N": 0.91}, "PBEsol": {"Au": 0.12, "Ga": 0.01, "N": 0.87}, "PBEsol on the mesh": {"Au": 0.12, "Ga": 0.01, "N": 0.87}}, "isotopes": {"¹⁹⁷Au": {"I": "3/2", "γ/2π_MHz/T": 0.741, "Q_barn": 0.547, "natural_abundance_percent": 100.0, "tests_on_radicals": {"with pure d spin": {"all_electron_a_in_HSE06_MHz": -179, "VASP's_error_percent": {"HSE06": -9, "PBEsol": 14}}, "with s-like spin": {"all_electron_a_in_HSE06_MHz": 2786, "VASP's_error_percent": {"HSE06": 5, "r²SCAN": 8, "PBEsol": 12}}, "VASP's_error_in_b_in_HSE06_percent": 25}}, "⁶⁹Ga": {"I": "3/2", "γ/2π_MHz/T": 10.248, "Q_barn": 0.171, "natural_abundance_percent": 60.108, "tests_on_radicals": {"with s-like spin": {"all_electron_a_in_HSE06_MHz": 1783, "VASP's_error_percent": {"HSE06": -1, "r²SCAN": -3, "PBEsol": 0}}, "with pure p spin": {"all_electron_a_in_HSE06_MHz": -310, "VASP's_error_percent": {"HSE06": 22, "r²SCAN": 31, "PBEsol": 5}}, "VASP's_error_in_b_in_HSE06_percent": -2}}, "¹⁴N": {"I": "1", "γ/2π_MHz/T": 3.078, "Q_barn": 0.02044, "natural_abundance_percent": 99.632, "tests_on_radicals": {"with s-like spin": {"all_electron_a_in_HSE06_MHz": 127, "VASP's_error_percent": {"HSE06": 2, "r²SCAN": 13, "PBEsol": 5}}, "with pure p spin": {"all_electron_a_in_HSE06_MHz": 26.2, "VASP's_error_percent": {"HSE06": 6, "r²SCAN": 67, "PBEsol": 22}}, "VASP's_error_in_b_in_HSE06_percent": 3}}}, "about_the_shells": "No symmetry was imposed on the runs. The approximate point group has those of the crystal's operations that keep the nearby atoms within 0.07 Å (0.2 Å in a flexible network, if its bonds match), and the main spins and their couplings within 15%, in HSE06 or on a mesh if one was run. Spins and tensors are averaged over it, since the supercell and its k-point often have less symmetry than the defect. Where they split like nuclei by more than that, the group found is too low. A shell is the nuclei of one element that lie about as far from the defect's middle and whose principal values match within about 5% of the largest, by symmetry or by chance. Its values are their mean, and its place, neighbours and axis are those of one of them. Only the defect's own atoms, those with the most spin and the most strongly coupled are given, and none that lies nearly as close to the defect's image in the next cell. The values are for one frozen structure, whose spin can be gathered on fewer atoms than ESR finds. A real centre that hops or tunnels between like distortions shows their average, and one on another of the host's sites may differ.", "approximate_point_group": "Cs", "shells": [{"nucleus": "¹⁹⁷Au", "count": 1, "role": "the defect's own", "place_Å": "-0.53 -0.30 1.03", "from_the_nearest_atom_with_the_most_spin_Å": 1.9, "neighbours": "2 N at 1.90 to 2.08 Å and 2 Ga at 2.33 to 2.42 Å", "spin_on_each_atom": {"HSE06": 0.101, "DD-PBE0": 0.106, "r²SCAN": 0.107, "PBEsol": 0.117, "PBEsol on the mesh": 0.119}, "spin_in_its_sphere_in_HSE06": {"s": -0.007, "p": -0.001, "d": 0.103}, "isotropic_a_MHz": {"HSE06": -66.5, "DD-PBE0": -63.1, "r²SCAN": -65.0, "PBEsol": -54.2, "PBEsol on the mesh": -54.8}, "core's_part_of_a_in_HSE06_MHz": -19.1, "axial_b_MHz": {"HSE06": -5.52, "DD-PBE0": -5.72, "r²SCAN": -5.43, "PBEsol": -6.11, "PBEsol on the mesh": -6.22}, "principal_values_in_HSE06_MHz": [-77.6, -64.0, -58.1], "axis_of_b_in_HSE06": "-0.50 0.87 0.00"}, {"nucleus": "⁶⁹Ga", "count": 1, "role": "the defect's own", "place_Å": "0.37 0.21 -1.06", "from_the_nearest_atom_with_the_most_spin_Å": 3.54, "neighbours": "4 N at 1.88 to 2.22 Å, 1 Au at 2.33 Å and 3 Ga at 2.57 to 2.73 Å", "spin_on_each_atom": {"HSE06": -0.002, "DD-PBE0": -0.001, "r²SCAN": -0.001, "PBEsol": 0.001, "PBEsol on the mesh": 0.0}, "spin_in_its_sphere_in_HSE06": {"p": -0.002, "d": 0.002}, "isotropic_a_MHz": {"PBEsol": 6.14, "PBEsol on the mesh": 2.36}, "axial_b_MHz": {"HSE06": -1.12, "DD-PBE0": -1.08, "r²SCAN": -1.04, "PBEsol": -0.68, "PBEsol on the mesh": -0.72}, "principal_values_in_HSE06_MHz": [-9.2, -6.75, -4.91], "quadrupole_coupling_eQVzz/h_MHz": {"HSE06": -50.8, "DD-PBE0": -50.1, "r²SCAN": -48.5, "PBEsol": -47.3, "PBEsol on the mesh": -47.3}, "η_in_HSE06": 0.42}, {"nucleus": "¹⁴N", "count": 1, "role": "the one with the most spin in HSE06", "place_Å": "0.54 0.31 2.48", "neighbours": "2 Ga at 1.89 Å and 1 Au at 1.90 Å", "spin_on_each_atom": {"HSE06": 0.736, "DD-PBE0": 0.712, "r²SCAN": 0.699, "PBEsol": 0.598, "PBEsol on the mesh": 0.601}, "spin_in_its_sphere_in_HSE06": {"s": 0.019, "p": 0.491}, "isotropic_a_MHz": {"HSE06": 28.5, "DD-PBE0": 25.7, "r²SCAN": 51.2, "PBEsol": 18.7, "PBEsol on the mesh": 18.7}, "core's_part_of_a_in_HSE06_MHz": -36.5, "axial_b_MHz": {"HSE06": 35.7, "DD-PBE0": 34.8, "r²SCAN": 34.7, "PBEsol": 28.9, "PBEsol on the mesh": 29.1}, "principal_values_in_HSE06_MHz": [99.9, -7.42, -6.8], "axis_of_b_in_HSE06": "-0.58 -0.34 0.74", "quadrupole_coupling_eQVzz/h_MHz": {"HSE06": 3.71, "DD-PBE0": 3.53, "r²SCAN": 3.35, "PBEsol": 2.59, "PBEsol on the mesh": 2.63}, "η_in_HSE06": 0.48}, {"nucleus": "⁶⁹Ga", "count": 2, "place_Å": "1.96 -0.90 2.75", "from_the_nearest_atom_with_the_most_spin_Å": 1.89, "neighbours": "4 N at 1.89 to 1.93 Å", "spin_on_each_atom": {"HSE06": -0.004, "DD-PBE0": -0.004, "r²SCAN": -0.005, "PBEsol": -0.001, "PBEsol on the mesh": -0.001}, "spin_in_its_sphere_in_HSE06": {"s": -0.004, "p": -0.011, "d": 0.007}, "isotropic_a_MHz": {"HSE06": -78.0, "DD-PBE0": -74.0, "r²SCAN": -78.4, "PBEsol": -62.5, "PBEsol on the mesh": -61.0}, "axial_b_MHz": {"HSE06": 0.83, "DD-PBE0": 0.96, "r²SCAN": 1.27, "PBEsol": 1.88, "PBEsol on the mesh": 1.85}, "principal_values_in_HSE06_MHz": [-79.7, -78.1, -76.4], "quadrupole_coupling_eQVzz/h_MHz": {"HSE06": 21.6, "DD-PBE0": 21.3, "r²SCAN": 20.6, "PBEsol": 19.5, "PBEsol on the mesh": 19.5}, "η_in_HSE06": 0.18}, {"nucleus": "⁶⁹Ga", "count": 1, "place_Å": "0.18 0.10 5.19", "from_the_nearest_atom_with_the_most_spin_Å": 2.75, "neighbours": "4 N at 1.95 to 1.98 Å", "spin_on_each_atom": {"HSE06": 0.0, "DD-PBE0": 0.0, "r²SCAN": -0.001, "PBEsol": 0.001, "PBEsol on the mesh": 0.002}, "spin_in_its_sphere_in_HSE06": {"s": -0.001, "p": -0.003, "d": 0.002}, "isotropic_a_MHz": {"HSE06": -16.5, "DD-PBE0": -14.3, "r²SCAN": -15.2, "PBEsol": -5.77, "PBEsol on the mesh": -6.8}, "axial_b_MHz": {"HSE06": 0.61, "DD-PBE0": 0.61, "r²SCAN": 0.47, "PBEsol": 0.72, "PBEsol on the mesh": 0.76}, "principal_values_in_HSE06_MHz": [-17.2, -16.9, -15.2], "axis_of_b_in_HSE06": "-0.14 -0.08 0.99", "quadrupole_coupling_eQVzz/h_MHz": {"HSE06": 8.93, "DD-PBE0": 8.9, "r²SCAN": 8.67, "PBEsol": 8.7, "PBEsol on the mesh": 8.61}, "η_in_HSE06": 0.98}, {"nucleus": "¹⁴N", "count": 2, "place_Å": "3.40 0.09 1.97", "from_the_nearest_atom_with_the_most_spin_Å": 2.91, "neighbours": "4 Ga at 1.92 to 1.95 Å", "spin_on_each_atom": {"HSE06": 0.031, "DD-PBE0": 0.032, "r²SCAN": 0.035, "PBEsol": 0.041, "PBEsol on the mesh": 0.041}, "spin_in_its_sphere_in_HSE06": {"s": 0.002, "p": 0.022}, "isotropic_a_MHz": {"HSE06": 3.82, "DD-PBE0": 3.6, "r²SCAN": 4.45, "PBEsol": 3.04, "PBEsol on the mesh": 3.36}, "core's_part_of_a_in_HSE06_MHz": -1.66, "axial_b_MHz": {"HSE06": 1.79, "DD-PBE0": 1.88, "r²SCAN": 2.02, "PBEsol": 2.24, "PBEsol on the mesh": 2.2}, "principal_values_in_HSE06_MHz": [7.39, 2.05, 2.01], "axis_of_b_in_HSE06": "0.98 0.08 -0.18", "quadrupole_coupling_eQVzz/h_MHz": {"HSE06": 0.45, "DD-PBE0": 0.45, "r²SCAN": 0.44, "PBEsol": 0.44, "PBEsol on the mesh": 0.41}, "η_in_HSE06": 0.98}, {"nucleus": "⁶⁹Ga", "count": 1, "place_Å": "3.34 1.93 2.63", "from_the_nearest_atom_with_the_most_spin_Å": 3.24, "neighbours": "4 N at 1.94 to 1.96 Å", "spin_on_each_atom": {"HSE06": -0.001, "DD-PBE0": -0.001, "r²SCAN": -0.001, "PBEsol": -0.001, "PBEsol on the mesh": -0.001}, "spin_in_its_sphere_in_HSE06": {"p": -0.001}, "isotropic_a_MHz": {"HSE06": -5.74, "DD-PBE0": -5.82, "r²SCAN": -6.85, "PBEsol": -7.65, "PBEsol on the mesh": -8.29}, "axial_b_MHz": {"HSE06": 0.41, "DD-PBE0": 0.41, "r²SCAN": 0.44, "PBEsol": 0.45, "PBEsol on the mesh": 0.44}, "principal_values_in_HSE06_MHz": [-6.37, -5.94, -4.92], "axis_of_b_in_HSE06": "0.86 0.50 0.08", "quadrupole_coupling_eQVzz/h_MHz": {"HSE06": 2.83, "DD-PBE0": 2.82, "r²SCAN": 2.81, "PBEsol": 2.74, "PBEsol on the mesh": 2.81}, "η_in_HSE06": 0.48}, {"nucleus": "⁶⁹Ga", "count": 1, "place_Å": "-1.52 -0.87 -2.69", "from_the_nearest_atom_with_the_most_spin_Å": 5.69, "neighbours": "4 N at 1.90 to 2.01 Å and 1 Ga at 2.73 Å", "spin_on_each_atom": {"HSE06": 0.0, "DD-PBE0": 0.0, "r²SCAN": 0.0, "PBEsol": 0.0, "PBEsol on the mesh": 0.0}, "spin_in_its_sphere_in_HSE06": {"p": -0.001}, "isotropic_a_MHz": {"HSE06": -4.63, "DD-PBE0": -4.63, "r²SCAN": -4.84, "PBEsol": -4.87, "PBEsol on the mesh": -3.47}, "axial_b_MHz": {"HSE06": -0.36, "DD-PBE0": -0.34, "r²SCAN": -0.39, "PBEsol": -0.32, "PBEsol on the mesh": -0.3}, "principal_values_in_HSE06_MHz": [-5.35, -4.51, -4.02], "axis_of_b_in_HSE06": "-0.27 -0.15 0.95", "quadrupole_coupling_eQVzz/h_MHz": {"HSE06": -31.3, "DD-PBE0": -31.1, "r²SCAN": -30.5, "PBEsol": -30.0, "PBEsol on the mesh": -30.0}, "η_in_HSE06": 0.96}], "agreement_between_methods": {"about": "Each is against HSE06. The overlap is 1 − Σ|s − s′|/Σ(|s| + |s′|) over all atoms, and is 1 where their spins are the same. The counts and the mean are over the shells above that have a principal value of 5 MHz or more in HSE06, and the mean is of the changes' sizes, in the principal value whose axis lies nearest to that of HSE06's largest.", "DD-PBE0": {"overlap_of_the_atoms'_spins": 0.98, "shells_with_the_same_sign_of_a": "8 of 8", "same_strongest_shell": true, "mean_change_in_the_largest_principal_value_percent": 7}, "r²SCAN": {"overlap_of_the_atoms'_spins": 0.96, "shells_with_the_same_sign_of_a": "8 of 8", "same_strongest_shell": true, "mean_change_in_the_largest_principal_value_percent": 16}, "PBEsol": {"overlap_of_the_atoms'_spins": 0.87, "shells_with_the_same_sign_of_a": "7 of 8", "same_strongest_shell": true, "mean_change_in_the_largest_principal_value_percent": 38}}, "host_crystal": {"space_group": "P6_3mc", "primitive_cell_Å": ["3.1839 0.0000 0.0000", "-1.5920 2.7574 0.0000", "0.0000 0.0000 5.1846"], "supercell_matrix": [[3, -1, 1], [-2, -3, 2], [1, -2, -2]], "nearest_image_Å": 12.6}, "run_times": ["a rough start in PBEsol or PBEsol+U, an HSE06 relaxation, and the couplings in HSE06 and then in the three other methods, and in PBEsol on a mesh, in VASP (157 atoms): 8,595 s on 32 vCPUs (AMD EPYC)."]}